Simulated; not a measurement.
{"formula": "Fe5Co6Ge", "space_group": "Immm", "property": "relaxed structure and formation energy", "method": {"name": "r²SCAN", "program": "dft", "known_error": "On magnetic metals in our tests, it missed measured formation enthalpies by 0.08 eV per atom and volumes by 2% on average. Its competing phases and elements may have used one too. Put on one zero, their energies agreed within 0.13 meV per atom in nine of ten, but about one magnetic run in fifty ended in another state."}, "notes": ["A learned potential took the relaxation's first steps, and DFT finished it. No distortion of lower symmetry was looked for, except any that an order of spins or orbitals brings, so the crystal may be unstable against one.", "The hull is built from a list of measured and predicted phases of these elements, in the same method. Most of those were relaxed by a learned potential and then loosely by DFT, which in a few left the potential's cell as it was.", "In our tests the cohesive energies of 22 transition metals missed by 0.4 eV per atom on average, and a compound carries its elements' errors in proportion.", "The states at the Fermi level are averaged over about 0.1 eV.", "A label such as Fe1 counts that element's sites, in the structure's order.", "The formation energy is relative to ferromagnetic bcc Fe, ferromagnetic fcc Co (lower in r²SCAN than its usual form) and diamond Ge.", "Our list of phases has no other structure of this formula, so none was compared.", "r²SCAN puts the magnetic metals Cr, Fe and Co too low in energy beside many of their compounds, so one that has been made can seem unstable, most of all where that element is among its competing phases. In our tests, the formation energies of CoSb, Co₂P, Zr₂Co, HfCo₂, FeGe, FeSi and Cr₃Si lay about 0.1 to 0.2 eV per atom above measured ones, but those of Pt's alloys with Cr or Fe (CrPt₃, FePt, FePt₃ and Fe₃Pt) lay about as far below.", "r²SCAN can give a metal moments that are too large, or that the real one lacks, and can choose the wrong order."], "values": {"formation_energy_eV_per_atom": -0.209, "energy_above_hull_meV_per_atom": 5, "cohesive_energy_eV_per_atom": 4.84, "band_gap_eV": 0.0, "states_at_fermi_level_per_eV_per_atom": 0.26, "unenhanced_sommerfeld_coefficient_mJ_per_K2_per_mol_of_atoms": 0.62, "density_g_per_cm3": 8.46, "volume_Å3_per_atom": 11.54, "magnetic_order": "ferromagnetic", "kind_of_order_is_decided_in_this_method": true, "net_moment_μB_per_formula_unit": 25.49, "dimensions_of_bonding": 3, "is_polar": false, "nearest_neighbours_Å": {"Fe–Co": 2.44, "Co–Ge": 2.48}, "neighbours": {"Fe1": "8 Co (4 at 2.45 and 4 at 2.48 Å), 2 Ge at 2.84 Å and 4 Fe at 2.85 Å", "Fe2": "8 Co (2 at 2.44, 4 at 2.47 and 2 at 2.48 Å), 4 Fe at 2.84 Å and 2 Ge at 2.85 Å", "Fe3": "8 Co (4 at 2.45 and 4 at 2.46 Å) and 6 Fe (4 at 2.84 and 2 at 2.85 Å)", "Co1": "6 Fe (4 at 2.45 and 2 at 2.48 Å), 2 Ge at 2.48 Å and 6 Co (1 at 2.80, 4 at 2.86 and 1 at 2.89 Å)", "Co2": "7 Fe at 2.44 to 2.48 Å, 1 Ge at 2.49 Å and 6 Co (3 at 2.82, 2 at 2.86 and 1 at 2.87 Å)", "Ge": "8 Co (4 at 2.48 and 4 at 2.49 Å) and 6 Fe (2 at 2.84 and 4 at 2.85 Å)"}, "lowest_mixture_of_other_formulas": [{"formula": "FeCo", "space_group": "Pm-3m", "share_of_atoms": 0.667, "formation_energy_eV_per_atom": -0.219, "structure_is_from": "the Materials Project"}, {"formula": "Co2FeGe", "space_group": "Fm-3m", "share_of_atoms": 0.333, "formation_energy_eV_per_atom": -0.205, "structure_is_from": "the Materials Project"}], "energy_above_that_mixture_meV_per_atom": 5}, "structure": {"cell": {"a": 4.028, "b": 5.689, "c": 12.088}, "sites": [["Fe", "2a", 0, 0, 0], ["Fe", "4i", 0, 0, 0.3329], ["Fe", "4j", 0.5, 0, 0.1669], ["Co", "4h", 0, 0.2543, 0.5], ["Co", "8l", 0, 0.2475, 0.1684], ["Ge", "2d", 0.5, 0, 0.5]], "relaxed_in": "r²SCAN", "before_relaxation": {"source": "a calculated one from the Alexandria database", "space_group": "Immm", "cell": {"a": 4.042, "b": 5.677, "c": 12.126}, "sites": [["Fe", "2a", 0, 0, 0], ["Fe", "4i", 0, 0, 0.3304], ["Fe", "4j", 0.5, 0, 0.1664], ["Co", "4h", 0, 0.2511, 0.5], ["Co", "8l", 0, 0.2494, 0.1673], ["Ge", "2d", 0.5, 0, 0.5]]}}, "notes_on_the_results": {"notes": ["The relaxed crystal is itself among the listed phases, one from Alexandria."]}, "run_times": {"relaxation_and_ground_state": ["The learned potential PET-OMat, first guess at the structure, which DFT may not use (12 atoms): 13 s on 4 vCPUs (AMD EPYC).", "r²SCAN single point, 15 runs: from 8 s (12 atoms, 64 k-points, spin-polarised) to 1.9 min (48 atoms, 108 k-points, spin-polarised, light settings) on 4 vCPUs, summing to 13 min.", "r²SCAN single point, 9 runs (spin-polarised): from 12 s (12 atoms, 320 k-points, light settings) to 35 s (24 atoms, 240 k-points, light settings) on 16 vCPUs, summing to 3.5 min.", "r²SCAN relaxation (12 atoms, 243 k-points, spin-polarised, 5 steps): 18 s on 16 vCPUs (AMD EPYC).", "r²SCAN relaxation, 4 runs (12 atoms, spin-polarised): from 44 s (243 k-points, 6 steps) to 2.7 min (648 k-points, 4 steps) on 4 vCPUs (Intel Xeon), summing to 7.5 min.", "r²SCAN relaxation (24 atoms, 135 k-points, spin-polarised, 7 steps): 8 s on one H100 GPU.", "r²SCAN single point, 8 runs (12 atoms, 320 k-points, spin-polarised, light settings): 64 s to 3.1 min each on 16 vCPUs (AMD EPYC), summing to 20 min.", "r²SCAN single point, 3 runs (spin-polarised, light settings): from 26 s (12 atoms, 320 k-points) to 74 s (24 atoms, 160 k-points) on one H100 GPU, summing to 2.6 min.", "r²SCAN single point, 6 runs (24 atoms, 160 k-points, spin-polarised, light settings): 3.0 to 8.0 min each on 32 vCPUs, summing to 34 min.", "r²SCAN single point, with its SCF unconverged, 8 runs (spin-polarised, light settings): from 4.8 min (12 atoms, 320 k-points) to 46 min (24 atoms, 160 k-points) on 4 vCPUs, summing to 2.1 h.", "r²SCAN single point, with its SCF unconverged, 4 runs (24 atoms, 160 k-points, spin-polarised, light settings): 4.3 to 5.9 min each on 16 vCPUs, summing to 20 min.", "r²SCAN single point with band energies (12 atoms, 576 k-points, bands at 249 k-points, spin-polarised): 2.8 min on 4 vCPUs (Intel Xeon Platinum 8488C).", "Together these used 39 vCPU-hours and 2.7 min of an H100."]}}